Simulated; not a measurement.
{"film": "Ru", "face": "Ru(0001)", "precursor": "Ru3(CO)12", "co_reactants": ["O2", "CH3OH"], "about": "A calculated cycle of thermal atomic layer deposition (ALD), in growth on one face of the film itself, so it says nothing of nucleation on another material. Its values are calculated, and use a measurement only where they say so. The precursor and the process may never have been tried, and volatility wasn't calculated. * marks an adsorbed species, (g) a gas and (s) a solid. Formulas show which atoms are joined, and no multiple bonds.", "caveat": "In rev-vdW-DF2's tests of this slab with Cl, CO and an adatom, a finer k-mesh than the energies' moved an energy of adsorption by up to 0.01 eV (0.5%), a wider cell (where the site was the same) by 0.01 eV (0.6%), and more held layers by 0.07 eV (3.3%), where the percentages are of those energies' mean size.", "series": ["Thermal ALD on Ru(0001) with O2 and then CH3OH, in which the metal's precursor changes", "Thermal ALD on Ru(0001) from Ru3(CO)12, in which the co-reactant changes", "Thermal ALD from Ru3(CO)12 and O2 and then CH3OH, in which the film or its face changes"], "conditions": "Ru3(CO)12 at 10 Pa for 2 s, then O2 at 100 Pa for 10 s, then CH3OH at 100 Pa for 10 s, each followed by 5 s in vacuum. Single Ru(CO)4 units are in equilibrium with larger molecules, which are taken to land as such units with no barrier.", "method": {"slab": "The slab was cut from the crystal at rev-vdW-DF2's lattice (a = 2.711, c = 4.276 Å), and is 6.4 Å thick, with its lowest 50% of atoms held.", "dft": "Plane-wave PAW DFT in our DFT code. Each adsorbed fragment and each step was calculated alone on a slab about 11 to 14 Å wide. Learned potentials proposed poses and paths, and rev-vdW-DF2 gave the structures and the adsorbates' harmonic vibrations. r²SCAN+rVV10, optB88-vdW and RPBE are single points on those. optB88-vdW is close kin to rev-vdW-DF2, so their agreement shows little. RPBE has no dispersion, and can leave a molecule unbound on those structures, which acts as a false barrier to its landing, so its kinetics means little for bulky precursors.", "network": "The steps were listed by rule: the loss of each ligand, the scissions of small fragments, chosen transfers of H and of ligands, and the ways to volatile products. A step outside that list may be faster. A metal complex or silane that any of our cycles doses is taken only in the pose in which it lands, even where a step makes it on the face. Some have a form that is lower by 0.2 to about 2 eV, so such a step can be far too slow. No step here joins C* to C2*, which can matter. ", "rates": "Harmonic transition-state theory, on the adsorbates' own modes less a saddle's lowest, with those under 50 cm⁻¹ raised to that, and ideal gases with their full entropy. There's no tunnelling, and equivalent paths count once. Diffusion and a molecule's landing in its adsorbed state are assumed to have no barrier. An atom joins or leaves a solid, with no barrier, as a bare adatom. On a flat face a lone one usually lies well above the solid, so the last ligand may leave more easily at a real step or island. A metal atom can also do so with one of the face's O, as at a kink, and in a further run with one halogen. Either can give etching, which may or may not be real. Where DFT's layers of a compound film's own elements, or of Al or Zn, gather into islands, atoms also pass straight between those and the solids, which can speed etching as well as growth, though a step's values are a lone adatom's. Other atoms first have to leave theirs.", "simulation": "Our own mean-field rate equations, with 15 sites a nm² and nothing fitted to measurements, ran from the clean face for up to 100 cycles. Residues can go on building up for thousands, so even a growth that isn't marked as still changing may later fall, or stop. By-products never return, one with a metal, Si or B but no C or H leaves no faster than its vapour pressure in that functional allows (where it isn't also a reactant, and the calculated solids and 100 Pa of O2 can make it up; RPBE's is often many powers of ten above the others', and can give false etching), and the face keeps its structure. In a cycle, residues stay on top and block the face, and a solid that their chemical potentials favour is only noted. The precursor was also run by itself, on the steps that all its cycles on this face share, and once more with its metal's carbides, nitrides, oxides and phosphides free to grow and one atomic layer of the film within reach. Any carbon of its own can also become graphite, with no barrier, in a third such run, and in no other. In those three its own O, and its N except on a nitride, are crowded as its other fragments are. No other solid has a surface of its own, so the model can miss the growth of an oxide that ends a real window. The cycles ended sooner only where they repeated exactly, or were very slow to integrate. Any others are marked as still changing if their deposit varied by over 5% plus 0.005 atoms a nm² in the last 30, unless they swing. A swing's mean can depend on the time steps. Bare foreign adatoms that are under 1e-20 a site name no solid, unless the face also holds islands of them, or bare carbon chains.", "crowding": "A fragment's binding weakens as in DFT's layers of it, or of one with the same two or more atoms other than H, and steeply beyond the densest, which a small cell can make too sharp for a large ligand. Any other, and NH3, is raised by the layer's spreading pressure times its van der Waals footprint, and if it's volatile by at most its binding. Any attraction in DFT's layers is left out, unless single atoms gather into islands. A gas with a calculated vapour pressure counts as volatile above 1e-4 Pa, a sharp switch that can itself start or stop the growth. Only this cycle's own layers lend their curves, so another cycle on this face may crowd the same fragment differently. A molecule that may lie on top of the layer takes almost no room, so one that evaporates slowly can pile up past a layer. A metal complex's saddle is raised as its reactants are, and any other by the mean of its two sides. There are no hydrogen bonds between unlike species, so NH3 and H2O are hindered too much. In 5678 of our rev-vdW-DF2 calculations of a fragment or a saddle in a layer of another, made after this rule was chosen, the mean rise was 0.52 eV, and 0.80 eV by this rule, whose mean error was 0.50 eV (77% of the rises' mean size). 40% of those layers were of O, CO, Cl or F, and 75% on pure metals. A full layer can jam, since a step's products need their whole size in it, which can give a false lack of growth. Growth can be very sensitive to those sizes: making one residue 7% smaller cut one cycle's a hundredfold, and giving fragments that differ only in H their own sizes, in place of one, moved some onsets by over 200 K, in several functionals alike. The model also assumes that H crowds only H, that bare metal atoms crowd only each other, that a co-reactant's own O, N, halogen, Si, B, Al or Zn species crowd only each other (but for O beside a halide or oxide precursor), and that all the rest crowd each other. In DFT's layers those groups do crowd each other. The assumption stands in for a real layer's defects and for reactions on top of it, so the groups' amounts can add up to more than a real face holds. One further run has a single group."}, "checks_against_measurements": ["This model missed our pass mark against published processes (70% of each outcome right, and temperatures within 50 K, better than guessing their median and 75% in order). So did an earlier version, whose cases guided its changes. It ran at its own doses, on flat faces, and is fitted to no case, but wasn't built blind to any. Growth counted, self-limited or not, at any temperature that the paper tried, unless one foreign solid stayed favoured. The figures are rev-vdW-DF2's. Its new cases are too few for a pass. Of 6 processes that grew the metal, it grew it in 3, but all of those are just old cases with one more dose. In 6 that grew an oxide or a nitride, it grew no metal, but nothing else either. For 7 precursors, its temperatures of decomposition were a mean 219 K from the published ones (42% of the absolute temperature; +162 K with its sign), or 120 K (23%; +40 K) if their carbon can become graphite, against 85 K for guessing their median. Many of the published ones are only upper bounds, and one is disputed. On the old cases, which are no test of the changes, it grew the metal in 19 of the 24 that did (RPBE in 4, and rev-vdW-DF2 in 2 if every adsorbate crowds every other), and wrongly in 3 of the 11 that didn't. It was off by 78 K (16%; +58 K) in 18 lowest reported temperatures of growth, against 47 K for guessing, and by 267 K (50%; +255 K) in 8 of decomposition, or 126 K (24%; +37 K) with graphite, against 86 K. Temperatures outside 50 to 650 °C count as those ends, and without graphite 9 of the 15 precursors didn't decompose below 650 °C. Most of the processes that grew the metal burn the ligands of Ru, Rh or Ir, and none confirms the model's growth from a chloride, or of a silicide or an aluminide.", "Against the tabulated enthalpies of 26 whole reactions of 12 precursors (halides, carbonyls and RuO₄), for each molecule of precursor, the mean absolute error was 1.57 eV (47% of the mean size) in rev-vdW-DF2, 1.59 (47%) in r²SCAN+rVV10, 1.94 (57%) in optB88-vdW and 1.76 (52%) in RPBE. Every one was too far uphill in every method, so the methods' spread doesn't show this error. VASP repeated three of them in all but RPBE, and was a further 0.05 to 0.36 eV uphill (2% to 13% of the error). In rev-vdW-DF2, 93 differences between them of over 0.3 eV (5.1 on average) were 15% off, and 95% had the right sign. So rev-vdW-DF2 missed our pass mark (0.5 eV and 15%). For 3 that burn two precursors' ligands, the mean absolute error was 5.53 eV (8.9% of the mean size) in rev-vdW-DF2, 4.46 (7.1%) in r²SCAN+rVV10, 5.67 (9.1%) in optB88-vdW and 4.88 (7.8%) in RPBE. So rev-vdW-DF2 missed our pass mark (the same).", "Against 15 barriers of small molecules on Ru, Rh, Ir and NiAl, derived from measurements (three are those of functionals that match molecular beams, one of them RPBE), the mean absolute error was 0.41 eV (46% of the mean size) in rev-vdW-DF2, 0.50 (55%) in r²SCAN+rVV10, 0.35 (39%) in optB88-vdW and 0.16 (18%) in RPBE. On average rev-vdW-DF2 put the 7 from the gas 0.56 eV (77%) too low, the 5 splittings on the surface 0.29 eV (31%) too low and the 3 recombinations 0.28 eV (22%) too high. In rev-vdW-DF2, 29 differences between them of over 0.2 eV (0.87 on average) were 58% off, and 86% had the right sign. So rev-vdW-DF2 missed our pass mark (0.2 eV and 25%, with differences under 50% off and 85% right in sign). RPBE met it. Trends between faces are barely tested. No measured case had a halogen, a precursor or a large ligand, or was on Mo or a silicide.", "Against 9 binding energies of H, O and small molecules on Ru, Rh and Ir, derived from measurements, the mean absolute error was 0.33 eV (29% of the mean size) in rev-vdW-DF2, 0.49 (43%) in r²SCAN+rVV10, 0.33 (29%) in optB88-vdW and 0.29 (25%) in RPBE. In rev-vdW-DF2, all of them were too strong. RPBE's error is mostly that of NH₃ and two alkanes, which it binds too weakly or not at all. In rev-vdW-DF2, 7 differences between them of over 0.2 eV (0.61 on average) were 25% off, and 100% had the right sign. So rev-vdW-DF2 missed our pass mark (0.2 eV and 25%, with differences under 50% off and 85% right in sign). Trends between faces are barely tested. No measured case had a halogen, a precursor or a large ligand, or was on Mo or a compound."], "this_network": {"fragments": 45, "steps": {"with a saddle": 80, "with no saddle on their lowest proposed path": 3, "with an estimated top": 2}, "layers": 10}, "how_steps_are_given": "Each functional's list is the reaction energy and the barrier (electronic, in eV), and log10 of the rate constant per second at 200, 300 and 400 °C. All are for the bare face, and count from reactants that lie apart, so crowding changes them. A rate is the constant times each reactant's coverage, and a landing's is for one site at its dose's pressure. The bonds and the prefactor are rev-vdW-DF2's, and the prefactor goes with the electronic barrier at 300 °C. The lists of fastest steps rank only scissions, chosen transfers and desorption, and not additions or most other reverse steps, which may be faster.", "cycle": {"simulation": "rev-vdW-DF2's at 75 °C", "outcome": "self-limited growth", "its last cycle's balance for each Ru atom, to two figures, without traces but with side reactions, which an endless supply of gas can make huge": "0.33 Ru3(CO)12(g) + 8.2 CH3OH(g) + 5.9 O2(g) → Ru(s) + 12 CO2(g) + 0.38 CO(g) + 16 H2(g)", "route": "One closed route along that cycle's net flows, for one unit of Ru. Others run beside it, so its net reaction needn't be the balance. On balance this route takes up no CH3OH.", "net": {"reaction": "1/3 Ru3(CO)12(g) + 2 O2(g) → Ru(s) + 4 CO2(g)", "electronic energy, and free energy at 200, 300 and 400 °C with each gas at 1 bar, in eV": {"rev-vdW-DF2": [-9.58, -10.32, -10.49, -10.65], "r²SCAN+rVV10": [-9.48, -10.22, -10.39, -10.55], "optB88-vdW": [-9.4, -10.15, -10.31, -10.47], "RPBE": [-9.5, -10.24, -10.4, -10.57]}, "agreement": "The functionals agree on the sign at 300 °C, where they differ by up to 0.18 eV, or 2% of its mean size.", "by_other_methods": {"about": "Enthalpy at 298 K, partly from measurement. The gases and the solid's free atoms are in each method, in Gaussians, with rev-vdW-DF2's vibrations. The atoms condense by their elements' measured enthalpies of sublimation (CRC Handbook, 2000), and a compound forms from its elements in rev-vdW-DF2. It has no spin–orbit coupling, whose lowering of a heavy atom would put deposition further downhill. No rate or simulation uses it. Against the tabulated enthalpies of 12 reductions of gaseous halides and oxides by H₂, the mean absolute error was 0.46 eV (20% of the mean size) in ωB97M-V, 0.55 (23%) in ωB97M(2) and 0.35 (15%) in CCSD(T). So ωB97M-V missed our pass mark (0.5 eV and 15%). On the 26 reactions by which the slabs' methods were checked, the mean absolute error was 0.72 eV (21% of the mean size) in ωB97M-V, 0.85 (25%) in ωB97M(2) and 0.32 (9.4%) in CCSD(T). On the 3 that burn ligands, the mean absolute error was 1.68 eV (2.7% of the mean size) in ωB97M-V, 1.68 (2.7%) in ωB97M(2) and 0.32 (2.1%) in CCSD(T) (on the 1 that gave a value). No scored case had Rh or Ir.", "enthalpy_at_25_°C_eV": {"ωB97M-V": -10.16, "ωB97M(2)": -9.14}}}, "doses": [{"dose": "Ru3(CO)12", "sum": "1/3 Ru3(CO)12(g) → Ru(CO)4*", "steps": [{"step": "Ru3(CO)12(g) → 3 Ru(CO)4*", "times": "1/3", "rev-vdW-DF2": [-8.9, 0.0, 3.5, 3.4, 1.7], "r²SCAN+rVV10": [-10.4, 0.0, 3.5, 3.5, 3.3], "optB88-vdW": [-8.04, 0.0, 3.5, 3.4, 1.8], "RPBE": [-4.17, 0.0, -3.2, -6.9, -9.4]}]}, {"dose": "O2", "sum": "Ru(CO)4* + 2 O2(g) → Ru(s) + 4 CO2(g)", "steps": [{"step": "Ru(CO)4* → Ru(CO)3* + CO*", "rev-vdW-DF2": [-0.49, 0.24, 11.0, 11.5, 11.9], "r²SCAN+rVV10": [-0.46, 0.36, 9.8, 10.5, 11.0], "optB88-vdW": [-0.59, 0.1, 12.5, 12.8, 12.9], "RPBE": [-0.72, 0.0, 13.0, 13.1, 13.1], "bonds_at_the_saddle": "Ru–O 2.75 Å", "log10_prefactor": 13.6}, {"step": "Ru(CO)3* → Ru(CO)2* + CO*", "note": "Its top isn't a converged saddle, but is held where a learned potential's was.", "rev-vdW-DF2": [-0.11, 0.21, 11.0, 11.3, 11.6], "r²SCAN+rVV10": [-0.18, 0.24, 10.7, 11.1, 11.4], "optB88-vdW": [-0.08, 0.23, 10.8, 11.2, 11.5], "RPBE": [-0.05, 0.26, 10.4, 10.9, 11.2], "log10_prefactor": 13.2}, {"step": "Ru(CO)2* → Ru(CO)* + CO*", "rev-vdW-DF2": [0.18, 0.41, 9.1, 9.9, 10.5], "r²SCAN+rVV10": [0.25, 0.51, 8.0, 9.0, 9.7], "optB88-vdW": [0.07, 0.33, 10.0, 10.6, 11.1], "RPBE": [-0.23, 0.13, 12.1, 12.4, 12.6], "bonds_at_the_saddle": "Ru–O 3.27 Å", "log10_prefactor": 13.5}, {"step": "Ru(CO)* → Ru* + CO*", "rev-vdW-DF2": [-0.19, 0.27, 10.0, 10.5, 10.9], "r²SCAN+rVV10": [-0.21, 0.27, 9.9, 10.5, 10.8], "optB88-vdW": [-0.22, 0.26, 10.1, 10.5, 10.9], "RPBE": [-0.22, 0.31, 9.6, 10.2, 10.6], "bonds_at_the_saddle": "Ru–C 2.84 Å", "log10_prefactor": 12.9}, {"step": "O2(g) → O2*", "times": "2", "rev-vdW-DF2": [-1.0, 0.0, 5.2, 5.1, 5.1], "r²SCAN+rVV10": [-0.82, 0.0, 5.2, 5.1, 5.1], "optB88-vdW": [-1.02, 0.0, 5.2, 5.1, 5.1], "RPBE": [-0.36, 0.0, 5.2, 5.0, 4.7]}, {"step": "O2* → 2 O*, with no saddle by assumption", "times": "2", "note": "Many starts of O2* fell apart as they relaxed on the learned potential PET-MAD, so the simulation lets it split and rejoin with no saddle, beside any path that has one. DFT didn't test that.", "reaction_energy_eV": {"rev-vdW-DF2": -5.12, "r²SCAN+rVV10": -5.59, "optB88-vdW": -5.11, "RPBE": -4.73}}, {"step": "CO* + O* → CO2*", "times": "4", "rev-vdW-DF2": [1.39, 1.67, -4.9, -1.8, 0.4], "r²SCAN+rVV10": [1.45, 1.85, -6.7, -3.3, -0.9], "optB88-vdW": [1.46, 1.68, -5.0, -1.9, 0.3], "RPBE": [1.5, 1.68, -4.9, -1.8, 0.3], "bonds_at_the_saddle": "O–C 1.69 Å", "log10_prefactor": 12.9}, {"step": "CO2* → CO2(g)", "times": "4", "rev-vdW-DF2": [0.5, 0.5, 10.9, 11.8, 12.4], "r²SCAN+rVV10": [0.74, 0.74, 8.3, 9.7, 10.6], "optB88-vdW": [0.45, 0.45, 11.4, 12.2, 12.8], "RPBE": [-0.37, 0.0, 13.0, 13.1, 13.1], "log10_prefactor": 16.2}, {"step": "Ru* → Ru(s)", "reaction_energy_eV": {"rev-vdW-DF2": -1.34, "r²SCAN+rVV10": -1.37, "optB88-vdW": -1.26, "RPBE": -1.24}}]}]}, "competing_reactions": {"fastest_steps_of_each_reactant_and_ligand": {"Ru(CO)4*": [{"step": "Ru(CO)4* → Ru(CO)3* + CO*", "values": "as above"}, {"step": "Ru(CO)4* + O* → Ru(CO)3* + CO2*", "note": "Its top isn't a converged saddle, but is held where a learned potential's was.", "rev-vdW-DF2": [0.9, 1.75, -4.8, -1.5, 0.8], "r²SCAN+rVV10": [0.99, 1.88, -6.2, -2.7, -0.2], "optB88-vdW": [0.87, 1.7, -4.2, -1.1, 1.1], "RPBE": [0.77, 1.67, -4.0, -0.9, 1.3], "log10_prefactor": 13.8}, {"step": "Ru(CO)4* → Ru(CO)4(g)", "rev-vdW-DF2": [4.19, 4.19, -25.0, -17.3, -11.9], "r²SCAN+rVV10": [4.85, 4.85, -32.2, -23.2, -16.9], "optB88-vdW": [3.91, 3.91, -22.1, -14.8, -9.8], "RPBE": [2.11, 2.11, -3.0, 1.0, 3.7], "log10_prefactor": 19.5}], "O2*": [{"step": "O2* → 2 O*", "note": "Its lowest proposed path had no saddle. Any further barrier is the height of a pose on that path over the lowest one.", "rev-vdW-DF2": [-5.12, 0.0, 13.0, 13.1, 13.1], "r²SCAN+rVV10": [-5.59, 0.0, 13.0, 13.1, 13.1], "optB88-vdW": [-5.11, 0.0, 13.0, 13.1, 13.1], "RPBE": [-4.73, 0.0, 13.0, 13.1, 13.1], "log10_prefactor": 13.1}, {"step": "O2* → O2(g)", "rev-vdW-DF2": [1.0, 1.0, 5.8, 7.5, 8.7], "r²SCAN+rVV10": [0.82, 0.82, 7.7, 9.1, 10.1], "optB88-vdW": [1.02, 1.02, 5.5, 7.3, 8.5], "RPBE": [0.36, 0.36, 12.6, 13.1, 13.1], "log10_prefactor": 16.3}], "CH3OH*": [{"step": "CH3OH* → CH3OH(g)", "rev-vdW-DF2": [0.76, 0.76, 8.6, 9.8, 10.7], "r²SCAN+rVV10": [0.92, 0.92, 6.9, 8.5, 9.5], "optB88-vdW": [0.78, 0.78, 8.4, 9.6, 10.5], "RPBE": [0.12, 0.12, 13.0, 13.1, 13.1], "log10_prefactor": 16.5}, {"step": "CH3OH* → CH3O* + H*", "rev-vdW-DF2": [-0.69, 0.74, 7.1, 8.1, 8.8], "r²SCAN+rVV10": [-0.77, 0.8, 6.4, 7.5, 8.3], "optB88-vdW": [-0.65, 0.78, 6.6, 7.7, 8.5], "RPBE": [-0.46, 0.84, 6.0, 7.2, 8.0], "bonds_at_the_saddle": "O–H 1.43 Å", "log10_prefactor": 14.6}, {"step": "CH3OH* → CH2OH* + H*", "rev-vdW-DF2": [-0.25, 0.66, 6.6, 7.5, 8.2], "r²SCAN+rVV10": [-0.35, 0.64, 6.7, 7.6, 8.3], "optB88-vdW": [-0.1, 0.77, 5.3, 6.5, 7.3], "RPBE": [0.07, 0.88, 4.2, 5.5, 6.5], "bonds_at_the_saddle": "C–H 1.50 Å", "log10_prefactor": 13.3}], "CO*": [{"step": "CO* → CO(g)", "rev-vdW-DF2": [2.03, 2.03, -5.3, -1.7, 0.8], "r²SCAN+rVV10": [2.22, 2.22, -7.3, -3.4, -0.6], "optB88-vdW": [1.99, 1.99, -4.8, -1.3, 1.1], "RPBE": [1.65, 1.65, -1.2, 1.7, 3.7], "log10_prefactor": 16.2}, {"step": "CO* → C* + O*", "rev-vdW-DF2": [-0.25, 2.03, -8.7, -5.1, -2.5], "r²SCAN+rVV10": [-0.44, 2.07, -9.1, -5.4, -2.8], "optB88-vdW": [-0.18, 2.13, -9.8, -5.9, -3.2], "RPBE": [0.21, 2.42, -12.9, -8.5, -5.4], "bonds_at_the_saddle": "C–O 1.77 Å", "log10_prefactor": 12.8}]}, "the_precursor_alone": {"about": "One dose and purge of the precursor on the clean face at 400 °C, in rev-vdW-DF2's simulation.", "gases_given_off_less_taken_up_per_nm2": {"CO(g)": 560000, "Ru(CO)4(g)": -140000, "Ru3(CO)12(g)": -1600}, "left_on_each_nm2": {}, "one_of_its_routes": "Ru(CO)4(g) → Ru(s) + 4 CO(g)", "steps": [{"step": "Ru(CO)4(g) → Ru(CO)4*", "rev-vdW-DF2": [-4.19, 0.0, 0.7, 2.8, 3.7], "r²SCAN+rVV10": [-4.85, 0.0, -1.1, 1.3, 2.9], "optB88-vdW": [-3.91, 0.0, 0.6, 2.7, 3.7], "RPBE": [-2.11, 0.0, 3.7, 3.7, 3.7]}, {"step": "Ru(CO)4* → Ru(CO)3* + CO*", "values": "as above"}, {"step": "Ru(CO)3* → Ru(CO)2* + CO*", "values": "as above"}, {"step": "Ru(CO)2* → Ru(CO)* + CO*", "values": "as above"}, {"step": "Ru(CO)* → Ru* + CO*", "values": "as above"}, {"step": "CO* → CO(g)", "times": "4", "values": "as above"}, {"step": "Ru* → Ru(s)", "values": "as above"}]}, "by_thermodynamics": {"about": "Each reactant's most favourable overall reaction by itself or with the film, whatever its rate, among the calculated solids and this network's gases, by rev-vdW-DF2's free energy at 300 °C.", "Ru3(CO)12": {"reaction": "Ru3(CO)12(g) → 3 Ru(s) + 6 C(s) + 6 CO2(g)", "electronic energy, and free energy at 200, 300 and 400 °C with each gas at 1 bar, in eV": {"rev-vdW-DF2": [-5.62, -7.98, -8.47, -8.93], "r²SCAN+rVV10": [-5.62, -7.99, -8.47, -8.94], "optB88-vdW": [-5.04, -7.4, -7.89, -8.35], "RPBE": [-4.58, -6.95, -7.43, -7.9]}, "agreement": "The functionals agree on the sign at 300 °C, where they differ by up to 1.04 eV, or 13% of its mean size."}, "O2": {"reaction": "Ru(s) + O2(g) → RuO2(s)", "electronic energy, and free energy at 200, 300 and 400 °C with each gas at 1 bar, in eV": {"rev-vdW-DF2": [-3.52, -2.56, -2.37, -2.18], "r²SCAN+rVV10": [-3.73, -2.77, -2.58, -2.4], "optB88-vdW": [-3.79, -2.83, -2.64, -2.45], "RPBE": [-2.5, -1.54, -1.35, -1.16]}, "agreement": "The functionals agree on the sign at 300 °C, where they differ by up to 1.29 eV, or 58% of its mean size."}, "CH3OH": {"reaction": "CH3OH(g) → 1/4 CO2(g) + 3/4 CH4(g) + 1/2 H2O(g)", "electronic energy, and free energy at 200, 300 and 400 °C with each gas at 1 bar, in eV": {"rev-vdW-DF2": [-0.68, -0.99, -1.04, -1.09], "r²SCAN+rVV10": [-0.7, -1.01, -1.06, -1.11], "optB88-vdW": [-0.68, -0.99, -1.04, -1.1], "RPBE": [-0.78, -1.09, -1.15, -1.2]}, "agreement": "The functionals agree on the sign at 300 °C, where they differ by up to 0.11 eV, or 10% of its mean size."}}, "decomposition_in_the_gas": {"method": "Single points in Gaussian bases in our DFT code, on PBE0-D3(BJ) structures, for the single steps that a search with the learned potential OrbMol-v2 found likeliest. Saddles have transition-state theory's rates, and bonds that break without one a ceiling, from rejoining at every collision. The rates are for 10 Pa of the vapour in 100 Pa of N2, and are forward ones alone, so less is lost where the products rejoin. Surfaces, chains and routes of several steps aren't counted, and can be far faster. Against 5 measured rates of silanes' and aluminium alkyls' eliminations at high pressure, the rates were off by a mean factor of 18.1 in ωB97M-V, 19.8 in PBE0-D3(BJ) and 86.0 in r²SCAN-D4. As free-energy barriers, in ωB97M-V, 8 differences between them of over 0.2 eV (0.68 on average) were 29% off, and 100% had the right sign. So ωB97M-V missed our pass mark (tenfold, with differences under 50% off and 85% right in sign). No transition metal's rate was checked, nor the slowing at low pressure. These rates aren't in the simulation.", "Ru3(CO)12": {"fastest_at_400_°C": "Ru(CO)4 → Ru(CO)3 + CO", "log10 of a ceiling on the calculated channels' forward rate per second at 200, 300 and 400 °C": {"ωB97M-V": [-1.8, 1.8, 3.9], "PBE0-D3(BJ)": [0.5, 3.7, 4.4], "r²SCAN-D4": [1.1, 4.1, 5.3], "ωB97M(2)": [-1.0, 2.4, 4.8]}, "notes_on_the_results": {"doubts": ["The splitting of Ru3(CO)12 isn't counted as decomposition. In ωB97M-V, under 0.1% of the formula units in 10 Pa are single Ru(CO)4 at 100 °C, and 94.7% at 400 °C. The total lacks their reactions with each other, and the oligomers' own channels, but for a neutral ligand's loss."]}}, "O2": {"fastest_at_400_°C": "O2 → 2 O", "log10 of a ceiling on the calculated channels' forward rate per second at 200, 300 and 400 °C": {"ωB97M-V": [-48.3, -38.7, -32.0], "PBE0-D3(BJ)": [-49.1, -39.4, -32.5], "r²SCAN-D4": [-51.4, -41.2, -34.1], "ωB97M(2)": [-47.9, -38.4, -31.7], "CCSD(T)": [-45.8, -36.6, -30.2]}}, "CH3OH": {"fastest_at_400_°C": "CH3OH → CH3 + OH", "log10 of a ceiling on the calculated channels' forward rate per second at 200, 300 and 400 °C": {"ωB97M-V": [-27.2, -20.1, -15.0], "PBE0-D3(BJ)": [-26.3, -19.3, -14.4], "r²SCAN-D4": [-24.5, -17.9, -13.2], "ωB97M(2)": [-27.5, -20.3, -15.2], "CCSD(T)": [-26.8, -19.7, -14.8]}}}}, "simulated_growth": {"about": "Simulated every 25 °C. Growth is the metal's atoms a nm² in the last cycle, and counts from 0.15. It's unlimited, as in chemical vapour deposition, if it's over 30 or if a dose of the precursor by itself still deposits over a quarter as much after 200 to 1,900 s of it, on the shared steps, which lack any traps or routes that this cycle's add. That deposit may then still be changing, by tenfold or more. What one reactant deposits otherwise is named at about that share, and etching is a net loss of the metal. Such rates assume an endless supply of gas. Self-limited growth needn't be saturated, since the cycle may clear the residues that stop a reactant by itself. A window is where growth is self-limited, the metal's share of the deposit is within 9 at.% of the film's, the precursor doesn't go on depositing with its residues, and no foreign solid is named. One is named only if it's favoured at the end of every dose (in unlimited growth, of the precursor's), among the elements and the incomplete set of compounds, nearly all binary, that were calculated. The face also has to hold over one atom a nm² of each of its foreign elements, even if only in whole ligands, so a solid may be favoured within a window too. Of several, the one that gains most for each of its atoms is named, though another may be more stable. All four functionals put every checked deposition from a halide, a carbonyl or RuO4 too far uphill, by about half of its enthalpy's mean size, so a lack of growth, or etching, may be false even where they agree.", "doubt": "The precursor's carbon has no sink in the model's main runs, so any that stays shuts the face, and limits the growth by assumption. A lack of deposition by the precursor alone, or a window's upper end, is therefore no sign that it's stable. In the other limit, if its carbon can also become graphite with no barrier, which may be too easy, the precursor alone first goes on depositing at 100 °C in rev-vdW-DF2. Only bare C atoms and chains become graphite, so any other fragments can jam the face, and delay that by over 100 K. RuO2 leaves as fast as its vapour pressure in the model allows at 500 °C in RPBE. That rate is an upper bound, and the pressure can be several powers of ten off, so any etching, onset or end of growth there is unsure. Whether rev-vdW-DF2 has a window rests on which adsorbates are assumed to crowd each other.", "rev-vdW-DF2": {"outcomes": {"50 to 75 °C": "self-limited growth", "100 to 650 °C": "unlimited growth, with solid C favoured"}, "°C": [100, 150, 200, 250, 300, 350, 400], "Ru in a cycle": [2.1, 39, 1200, 18000, 150000, 190000, 140000], "Ru from the precursor alone, with no sink for its carbon": [1.7, 39, 1200, 18000, 160000, 190000, 140000], "Ru from the precursor alone, if its residues can form solids, and its carbon graphite, with no barrier": [1.7, 39, 1200, 18000, 160000, 190000, 140000], "C left in broken ligands by its first dose": [0, 0, 0, 0, 0, 0, 0]}, "r²SCAN+rVV10": {"outcomes": {"50 °C": "self-limited growth, with solid RuO2 favoured", "75 to 100 °C": "self-limited growth", "125 to 650 °C": "unlimited growth, with solid C favoured"}, "°C": [100, 150, 200, 250, 300, 350, 400], "Ru in a cycle": [1.4, 4.5, 86, 1800, 22000, 160000, 220000], "Ru from the precursor alone, with no sink for its carbon": [0.059, 4.5, 86, 1800, 22000, 170000, 220000], "Ru from the precursor alone, if its residues can form solids, and its carbon graphite, with no barrier": [0.059, 4.5, 86, 1800, 22000, 170000, 220000], "C left in broken ligands by its first dose": [0, 0, 0, 0, 0, 0, 0.009]}, "optB88-vdW": {"outcomes": {"50 to 75 °C": "self-limited growth", "100 to 650 °C": "unlimited growth, with solid C favoured"}, "°C": [100, 150, 200, 250, 300, 350, 400], "Ru in a cycle": [3.4, 130, 3200, 42000, 250000, 200000, 140000], "Ru from the precursor alone, with no sink for its carbon": [2.2, 130, 3200, 42000, 250000, 200000, 140000], "Ru from the precursor alone, if its residues can form solids, and its carbon graphite, with no barrier": [2.2, 130, 3200, 42000, 250000, 200000, 140000], "C left in broken ligands by its first dose": [0, 0, 0, 0, 0, 0, 0]}, "RPBE": {"outcomes": {"50 to 650 °C": "unlimited growth"}, "°C": [100, 150, 200, 250, 300, 350, 400], "Ru in a cycle": [1200, 21000, 140000, 160000, 150000, 140000, 140000], "Ru from the precursor alone, with no sink for its carbon": [1200, 21000, 140000, 160000, 150000, 140000, 140000], "Ru from the precursor alone, if its residues can form solids, and its carbon graphite, with no barrier": [1200, 21000, 140000, 160000, 150000, 140000, 140000], "C left in broken ligands by its first dose": [0, 0, 0, 0, 0, 0, 0]}, "rev-vdW-DF2, if every adsorbate crowds every other": {"50 to 500 °C": "no growth of Ru, with solid RuO2 favoured", "525 to 650 °C": "unlimited growth, with solid C favoured"}}, "one_simulated_cycle": {"about": "Cycle 3 of rev-vdW-DF2's simulation at 75 °C, on each nm². Only the largest amounts are given.", "doses": [{"dose": "Ru3(CO)12", "gases_given_off_less_taken_up": {"CO2(g)": 1.4, "CO(g)": 0.56, "Ru3(CO)12(g)": -0.48, "H2(g)": 0.44}, "left_after_its_purge": {"O*": 11, "CO*": 8.1, "H*": 4.0, "Ru(CO)4*": 0.95}}, {"dose": "O2", "gases_given_off_less_taken_up": {"CO2(g)": 12, "O2(g)": -8.6, "H2(g)": 0.047}, "left_after_its_purge": {"O*": 16, "H*": 3.9}}, {"dose": "CH3OH", "gases_given_off_less_taken_up": {"H2(g)": 24, "CH3OH(g)": -12, "CO2(g)": 3.9}, "left_after_its_purge": {"O*": 12, "CO*": 8.1, "H*": 4.9}}]}, "simulated_window_up_to_400_°C": {"rev-vdW-DF2": "50 to 75 °C", "r²SCAN+rVV10": "75 to 100 °C", "optB88-vdW": "50 to 75 °C", "RPBE": "none", "agreement": "The functionals disagree on whether there is one.", "rev-vdW-DF2, if every adsorbate crowds every other": "none", "what the precursor's own deposition leaves of each window if its carbon can also become graphite with no barrier": {"rev-vdW-DF2": "50 to 75 °C", "r²SCAN+rVV10": "75 to 100 °C", "optB88-vdW": "50 to 75 °C"}, "solids_within_a_cycle": "At 75 °C rev-vdW-DF2 favours solid RuO2 after O2, by 0.86 eV an atom. The model keeps such atoms on top, for another dose to remove, so a real film may be less pure, or that solid.", "self-limited growth, without the window's other conditions": {"rev-vdW-DF2": "50 to 75 °C", "r²SCAN+rVV10": "50 to 100 °C", "optB88-vdW": "50 to 75 °C", "RPBE": "none"}}}